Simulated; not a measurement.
{"material": "amorphous La₀.₇P₀.₃O₁.₈ on GaN", "family": "amorphous insulators on GaN and silicon carbide", "design": {"channel": "GaN", "host": "La", "guest": "P", "share": 0.3, "nitrogen": 0}, "what": "one periodic stack of amorphous La₀.₇P₀.₃O₁.₈ and GaN(0001), with two interfaces", "formula": "Ga120La25H18N120O74P11", "method": "Quenched from the melt with the learned potential PET-MAD, and partly relaxed in r²SCAN with the channel's inner planes held. The barriers use this stack's line-up, HSE06 edges for the channel, and dielectric-dependent PBE0 edges for the vibrating glass. The channel is two mirrored halves, whose backs are capped with hydrogen and face each other across a gap.", "check_against_measurements": {"summary": "Barriers for holes were compared with 18 photoemission values from three groups, mostly of simple oxides on GaN. A change of insulator within one group's values was 0.63 eV off, against 1.03 eV for predicting no change, but among the metal oxides alone it was hardly better than predicting no change. Barriers for electrons failed the same check (1.6 eV off, no better than no change), and oxynitrides, the interface's own dipole and the other properties are unchecked.", "properties": {"barrier for holes": {"bar": "missed, with an error in a change of 0.63 eV, where 0.5 was allowed and predicting no change gives 1.03", "least_change_taken_as_resolved": "0.65 eV"}}, "failed": {"barrier for electrons": "an error in a change of 1.63 eV, against a bar of 0.50 and 1.60 for predicting no change"}}, "known_limit": "Against 12 measured cases on GaN and SiC, ten of this method's conduction edges were within about 0.8 eV, as often high as low. MgO's was about 3 eV too low, and that of an oxide of Al and Ti 1.5 eV too high. So a change in the barrier for electrons between insulators was no better than predicting none.", "caveats": ["By our own rule, a cell is partly crystallised if its cations' strongest Bragg peak is over half a perfect crystal's. Glassy ones have 0.15 to 0.4 of it, and some lie between.", "The hybrid's gaps of these glasses can miss those of real films by about 2 eV either way. Silica's is 9.9 eV against a measured 8.9 (Afanas'ev and Stesmans, 2000), and MgO's barriers on GaN are 2.3 eV for holes and 0.1 for electrons, against a measured 1.2 and 2.8 (Supardan and colleagues, 2019)."], "against_photoemission": "This very pair wasn't compared. In the check's La₂O₃ on GaN, the barrier for holes is 0.97 eV below one group's measured value. This design may miss by another amount.", "quench_ps": 13.8, "partly_crystallised": false, "strongest_bragg_peak_of_the_cations": 0.233, "barriers_ev": {"electrons": 1.862, "holes": 1.245}, "r2scan_gap_at_one_k_point_ev": 2.428, "largest_force_left_ev_angstrom": 0.234, "structure_from_learned_potential": {"lattice_angstrom": [[9.567, 5.524, 0.0], [-9.567, 5.524, 0.0], [0.0, 0.0, 47.185]], "sites_fractional": [["Ga", 0.0051, 0.4956, 0.5936], ["Ga", 0.1615, 0.8285, 0.5999], ["Ga", 0.0008, 0.0053, 0.5965], ["Ga", 0.1716, 0.3341, 0.5909], ["Ga", 0.3338, 0.6686, 0.593], ["Ga", 0.3357, 0.1694, 0.5933], ["Ga", 0.5013, 0.5005, 0.5931], ["Ga", 0.6654, 0.8341, 0.5911], ["Ga", 0.499, 0.9992, 0.5919], ["Ga", 0.6709, 0.3408, 0.5958], ["Ga", 0.8349, 0.6751, 0.5958], ["Ga", 0.8251, 0.1618, 0.5959], ["N", 0.1677, 0.6686, 0.5814], ["N", 0.3286, 0.9969, 0.583], ["N", 0.1675, 0.1649, 0.5802], ["N", 0.336, 0.5043, 0.5799], ["N", 0.4994, 0.8338, 0.579], ["N", 0.5034, 0.3353, 0.5802], ["N", 0.6663, 0.6669, 0.5808], ["N", 0.8325, 0.0004, 0.5809], ["N", 0.6642, 0.1697, 0.5811], ["N", 0.8396, 0.5073, 0.5821], ["N", 0.0033, 0.8392, 0.5825], ["N", 0.9979, 0.3248, 0.5807], ["Ga", 0.1666, 0.6678, 0.54], ["Ga", 0.3312, 0.9985, 0.5403], ["Ga", 0.1661, 0.1652, 0.5391], ["Ga", 0.3341, 0.5011, 0.5387], ["Ga", 0.4998, 0.8332, 0.5383], ["Ga", 0.501, 0.3333, 0.5393], ["Ga", 0.6672, 0.6663, 0.5392], ["Ga", 0.8345, 0.0011, 0.5396], ["Ga", 0.667, 0.1678, 0.5397], ["Ga", 0.8341, 0.5013, 0.5403], ["Ga", 0.0012, 0.8344, 0.5408], ["Ga", 0.999, 0.3318, 0.5393], ["N", 0.0, 0.5, 0.526], ["N", 0.1667, 0.8333, 0.526], ["N", 0.0, 0.0, 0.526], ["N", 0.1667, 0.3333, 0.526], ["N", 0.3333, 0.6667, 0.526], ["N", 0.3333, 0.1667, 0.526], ["N", 0.5, 0.5, 0.526], ["N", 0.6667, 0.8333, 0.526], ["N", 0.5, 0.0, 0.526], ["N", 0.6667, 0.3333, 0.526], ["N", 0.8333, 0.6667, 0.526], ["N", 0.8333, 0.1667, 0.526], ["Ga", 0.0, 0.5, 0.4845], ["Ga", 0.1667, 0.8333, 0.4845], ["Ga", 0.0, 0.0, 0.4845], ["Ga", 0.1667, 0.3333, 0.4845], ["Ga", 0.3333, 0.6667, 0.4845], ["Ga", 0.3333, 0.1667, 0.4845], ["Ga", 0.5, 0.5, 0.4845], ["Ga", 0.6667, 0.8333, 0.4845], ["Ga", 0.5, 0.0, 0.4845], ["Ga", 0.6667, 0.3333, 0.4845], ["Ga", 0.8333, 0.6667, 0.4845], ["Ga", 0.8333, 0.1667, 0.4845], ["N", 0.1667, 0.6667, 0.471], ["N", 0.3333, 1.0, 0.471], ["N", 0.1667, 0.1667, 0.471], ["N", 0.3333, 0.5, 0.471], ["N", 0.5, 0.8333, 0.471], ["N", 0.5, 0.3333, 0.471], ["N", 0.6667, 0.6667, 0.471], ["N", 0.8333, 1.0, 0.471], ["N", 0.6667, 0.1667, 0.471], ["N", 0.8333, 0.5, 0.471], ["N", 0.0, 0.8333, 0.471], ["N", 1.0, 0.3333, 0.471], ["Ga", 0.1667, 0.6667, 0.4295], ["Ga", 0.3333, 1.0, 0.4295], ["Ga", 0.1667, 0.1667, 0.4295], ["Ga", 0.3333, 0.5, 0.4295], ["Ga", 0.5, 0.8333, 0.4295], ["Ga", 0.5, 0.3333, 0.4295], ["Ga", 0.6667, 0.6667, 0.4295], ["Ga", 0.8333, 1.0, 0.4295], ["Ga", 0.6667, 0.1667, 0.4295], ["Ga", 0.8333, 0.5, 0.4295], ["Ga", 0.0, 0.8333, 0.4295], ["Ga", 1.0, 0.3333, 0.4295], ["N", 0.0, 0.5, 0.4159], ["N", 0.1667, 0.8333, 0.4159], ["N", 0.0, 0.0, 0.4159], ["N", 0.1667, 0.3333, 0.4159], ["N", 0.3333, 0.6667, 0.4159], ["N", 0.3333, 0.1667, 0.4159], ["N", 0.5, 0.5, 0.4159], ["N", 0.6667, 0.8333, 0.4159], ["N", 0.5, 0.0, 0.4159], ["N", 0.6667, 0.3333, 0.4159], ["N", 0.8333, 0.6667, 0.4159], ["N", 0.8333, 0.1667, 0.4159], ["Ga", 0.0, 0.5, 0.3745], ["Ga", 0.1667, 0.8333, 0.3745], ["Ga", 0.0, 0.0, 0.3745], ["Ga", 0.1667, 0.3333, 0.3745], ["Ga", 0.3333, 0.6667, 0.3745], ["Ga", 0.3333, 0.1667, 0.3745], ["Ga", 0.5, 0.5, 0.3745], ["Ga", 0.6667, 0.8333, 0.3745], ["Ga", 0.5, 0.0, 0.3745], ["Ga", 0.6667, 0.3333, 0.3745], ["Ga", 0.8333, 0.6667, 0.3745], ["Ga", 0.8333, 0.1667, 0.3745], ["N", 0.1667, 0.6667, 0.3609], ["N", 0.3333, 1.0, 0.3609], ["N", 0.1667, 0.1667, 0.3609], ["N", 0.3333, 0.5, 0.3609], ["N", 0.5, 0.8333, 0.3609], ["N", 0.5, 0.3333, 0.3609], ["N", 0.6667, 0.6667, 0.3609], ["N", 0.8333, 1.0, 0.3609], ["N", 0.6667, 0.1667, 0.3609], ["N", 0.8333, 0.5, 0.3609], ["N", 0.0, 0.8333, 0.3609], ["N", 1.0, 0.3333, 0.3609], ["H", 0.3333, 1.0, 0.3393], ["H", 0.1667, 0.1667, 0.3393], ["H", 0.3333, 0.5, 0.3393], ["H", 0.5, 0.8333, 0.3393], ["H", 0.6667, 0.6667, 0.3393], ["H", 0.6667, 0.1667, 0.3393], ["H", 0.8333, 0.5, 0.3393], ["H", 0.0, 0.8333, 0.3393], ["H", 1.0, 0.3333, 0.3393], ["Ga", 0.0029, 0.5086, 0.0003], ["Ga", 0.1621, 0.8341, 0.999], ["Ga", 0.996, 0.0, 0.9984], ["Ga", 0.1683, 0.3409, 0.9976], ["Ga", 0.3316, 0.674, 0.9992], ["Ga", 0.3407, 0.1651, 0.9985], ["Ga", 0.4974, 0.5001, 0.9995], ["Ga", 0.663, 0.8273, 0.0005], ["Ga", 0.5084, 0.0022, 0.0003], ["Ga", 0.6683, 0.334, 0.0107], ["Ga", 0.8231, 0.6575, 0.0009], ["Ga", 0.8396, 0.1794, 0.9997], ["N", 0.1673, 0.673, 0.0141], ["N", 0.336, 0.9985, 0.0128], ["N", 0.1698, 0.1687, 0.0107], ["N", 0.333, 0.5047, 0.0125], ["N", 0.501, 0.8338, 0.0142], ["N", 0.4997, 0.3342, 0.0142], ["N", 0.6619, 0.6624, 0.0147], ["N", 0.831, 0.004, 0.0121], ["N", 0.6703, 0.1683, 0.0152], ["N", 0.8348, 0.5006, 0.0158], ["N", 0.9924, 0.8308, 0.0126], ["N", 0.0054, 0.3414, 0.0136], ["Ga", 0.1676, 0.6681, 0.055], ["Ga", 0.3334, 0.9993, 0.0544], ["Ga", 0.1668, 0.1672, 0.0537], ["Ga", 0.3327, 0.5009, 0.0543], ["Ga", 0.4998, 0.8326, 0.0551], ["Ga", 0.4971, 0.3335, 0.0562], ["Ga", 0.6659, 0.6661, 0.0554], ["Ga", 0.8331, 0.0002, 0.0543], ["Ga", 0.6671, 0.1639, 0.0567], ["Ga", 0.8365, 0.5027, 0.0569], ["Ga", 0.9995, 0.8335, 0.0545], ["Ga", 0.0014, 0.3346, 0.0548], ["N", 0.0, 0.5, 0.0686], ["N", 0.1667, 0.8333, 0.0686], ["N", 0.0, 0.0, 0.0686], ["N", 0.1667, 0.3333, 0.0686], ["N", 0.3333, 0.6667, 0.0686], ["N", 0.3333, 0.1667, 0.0686], ["N", 0.5, 0.5, 0.0686], ["N", 0.6667, 0.8333, 0.0686], ["N", 0.5, 0.0, 0.0686], ["N", 0.6667, 0.3333, 0.0686], ["N", 0.8333, 0.6667, 0.0686], ["N", 0.8333, 0.1667, 0.0686], ["Ga", 0.0, 0.5, 0.1101], ["Ga", 0.1667, 0.8333, 0.1101], ["Ga", 0.0, 0.0, 0.1101], ["Ga", 0.1667, 0.3333, 0.1101], ["Ga", 0.3333, 0.6667, 0.1101], ["Ga", 0.3333, 0.1667, 0.1101], ["Ga", 0.5, 0.5, 0.1101], ["Ga", 0.6667, 0.8333, 0.1101], ["Ga", 0.5, 0.0, 0.1101], ["Ga", 0.6667, 0.3333, 0.1101], ["Ga", 0.8333, 0.6667, 0.1101], ["Ga", 0.8333, 0.1667, 0.1101], ["N", 0.1667, 0.6667, 0.1237], ["N", 0.3333, 1.0, 0.1237], ["N", 0.1667, 0.1667, 0.1237], ["N", 0.3333, 0.5, 0.1237], ["N", 0.5, 0.8333, 0.1237], ["N", 0.5, 0.3333, 0.1237], ["N", 0.6667, 0.6667, 0.1237], ["N", 0.8333, 1.0, 0.1237], ["N", 0.6667, 0.1667, 0.1237], ["N", 0.8333, 0.5, 0.1237], ["N", 0.0, 0.8333, 0.1237], ["N", 1.0, 0.3333, 0.1237], ["Ga", 0.1667, 0.6667, 0.1651], ["Ga", 0.3333, 1.0, 0.1651], ["Ga", 0.1667, 0.1667, 0.1651], ["Ga", 0.3333, 0.5, 0.1651], ["Ga", 0.5, 0.8333, 0.1651], ["Ga", 0.5, 0.3333, 0.1651], ["Ga", 0.6667, 0.6667, 0.1651], ["Ga", 0.8333, 1.0, 0.1651], ["Ga", 0.6667, 0.1667, 0.1651], ["Ga", 0.8333, 0.5, 0.1651], ["Ga", 0.0, 0.8333, 0.1651], ["Ga", 1.0, 0.3333, 0.1651], ["N", 0.0, 0.5, 0.1787], ["N", 0.1667, 0.8333, 0.1787], ["N", 0.0, 0.0, 0.1787], ["N", 0.1667, 0.3333, 0.1787], ["N", 0.3333, 0.6667, 0.1787], ["N", 0.3333, 0.1667, 0.1787], ["N", 0.5, 0.5, 0.1787], ["N", 0.6667, 0.8333, 0.1787], ["N", 0.5, 0.0, 0.1787], ["N", 0.6667, 0.3333, 0.1787], ["N", 0.8333, 0.6667, 0.1787], ["N", 0.8333, 0.1667, 0.1787], ["Ga", 0.0, 0.5, 0.2202], ["Ga", 0.1667, 0.8333, 0.2202], ["Ga", 0.0, 0.0, 0.2202], ["Ga", 0.1667, 0.3333, 0.2202], ["Ga", 0.3333, 0.6667, 0.2202], ["Ga", 0.3333, 0.1667, 0.2202], ["Ga", 0.5, 0.5, 0.2202], ["Ga", 0.6667, 0.8333, 0.2202], ["Ga", 0.5, 0.0, 0.2202], ["Ga", 0.6667, 0.3333, 0.2202], ["Ga", 0.8333, 0.6667, 0.2202], ["Ga", 0.8333, 0.1667, 0.2202], ["N", 0.1667, 0.6667, 0.2337], ["N", 0.3333, 1.0, 0.2337], ["N", 0.1667, 0.1667, 0.2337], ["N", 0.3333, 0.5, 0.2337], ["N", 0.5, 0.8333, 0.2337], ["N", 0.5, 0.3333, 0.2337], ["N", 0.6667, 0.6667, 0.2337], ["N", 0.8333, 1.0, 0.2337], ["N", 0.6667, 0.1667, 0.2337], ["N", 0.8333, 0.5, 0.2337], ["N", 0.0, 0.8333, 0.2337], ["N", 1.0, 0.3333, 0.2337], ["H", 0.3333, 1.0, 0.2554], ["H", 0.1667, 0.1667, 0.2554], ["H", 0.3333, 0.5, 0.2554], ["H", 0.5, 0.8333, 0.2554], ["H", 0.6667, 0.6667, 0.2554], ["H", 0.6667, 0.1667, 0.2554], ["H", 0.8333, 0.5, 0.2554], ["H", 0.0, 0.8333, 0.2554], ["H", 1.0, 0.3333, 0.2554], ["La", 0.6293, 0.1869, 0.6647], ["O", 0.0223, 0.468, 0.6313], ["O", 0.4077, 0.4267, 0.7562], ["O", 0.6893, 0.362, 0.6341], ["O", 0.7831, 0.3804, 0.9084], ["La", 0.8368, 0.8718, 0.6637], ["La", 0.7738, 0.3839, 0.8613], ["O", 0.3319, 0.7019, 0.9605], ["O", 0.4357, 0.2759, 0.9019], ["O", 0.404, 0.5148, 0.8063], ["O", 0.9747, 0.005, 0.9002], ["O", 0.0665, 0.5375, 0.8745], ["P", 0.6258, 0.6268, 0.8778], ["O", 0.0242, 0.1275, 0.8535], ["O", 0.332, 0.3384, 0.6749], ["O", 0.8509, 0.7565, 0.7117], ["P", 0.0074, 0.1725, 0.7204], ["O", 0.9194, 0.0737, 0.6961], ["O", 0.5473, 0.8241, 0.8202], ["O", 0.1137, 0.8712, 0.715], ["O", 0.5765, 0.0675, 0.7712], ["O", 0.3488, 0.2096, 0.6323], ["O", 0.6372, 0.8333, 0.6315], ["O", 0.1651, 0.3498, 0.9581], ["O", 0.0624, 0.2629, 0.8971], ["La", 0.3677, 0.2198, 0.714], ["O", 0.2164, 0.3416, 0.6301], ["O", 0.3389, 0.1323, 0.857], ["O", 0.3765, 0.1742, 0.9599], ["O", 0.9451, 0.645, 0.7437], ["O", 0.1203, 0.1396, 0.7305], ["La", 0.9948, 0.4055, 0.9316], ["P", 0.3824, 0.132, 0.888], ["La", 0.2677, 0.8375, 0.6822], ["O", 0.047, 0.7378, 0.8931], ["La", 0.0697, 0.0913, 0.7812], ["O", 0.923, 0.7415, 0.8254], ["P", 0.1463, 0.6988, 0.8773], ["O", 0.4859, 0.0787, 0.891], ["O", 0.9221, 0.1696, 0.7463], ["La", 0.9406, 0.7776, 0.9366], ["O", 0.1414, 0.7957, 0.6384], ["La", 0.9666, 0.4451, 0.7237], ["O", 0.6506, 0.5338, 0.8573], ["O", 0.1713, 0.5196, 0.7586], ["La", 0.1388, 0.3965, 0.8467], ["O", 0.6725, 0.615, 0.9085], ["O", 0.6558, 0.7988, 0.9618], ["La", 0.081, 0.752, 0.7954], ["La", 0.0034, 0.273, 0.6573], ["La", 0.9167, 0.5628, 0.6556], ["O", 0.1498, 0.8539, 0.9602], ["La", 0.5449, 0.8898, 0.8666], ["O", 0.9319, 0.4182, 0.7797], ["La", 0.6675, 0.5521, 0.7435], ["O", 0.8589, 0.9962, 0.8038], ["O", 0.0828, 0.3212, 0.7958], ["O", 0.5474, 0.8614, 0.913], ["O", 0.3724, 0.7007, 0.6325], ["La", 0.3581, 0.9088, 0.936], ["O", 0.2438, 0.0259, 0.9031], ["La", 0.745, 0.0043, 0.9387], ["P", 0.4263, 0.9794, 0.7592], ["La", 0.6178, 0.3902, 0.939], ["O", 0.4972, 0.9628, 0.6317], ["La", 0.4224, 0.7074, 0.7781], ["O", 0.711, 0.7814, 0.867], ["O", 0.1531, 0.5657, 0.8089], ["O", 0.0801, 0.3205, 0.7072], ["O", 0.1663, 0.9814, 0.8105], ["O", 0.797, 0.1512, 0.6345], ["P", 0.9779, 0.7907, 0.731], ["O", 0.9188, 0.318, 0.8395], ["O", 0.3087, 0.2618, 0.7981], ["O", 0.9838, 0.9973, 0.9588], ["O", 0.6033, 0.3816, 0.7144], ["O", 0.6315, 0.1836, 0.8322], ["O", 0.8501, 0.2181, 0.9612], ["O", 0.7841, 0.6058, 0.9631], ["P", 0.3481, 0.3417, 0.6432], ["O", 0.4723, 0.596, 0.8797], ["P", 0.4221, 0.4089, 0.7883], ["O", 0.9863, 0.0326, 0.6347], ["La", 0.4596, 0.6342, 0.9337], ["O", 0.477, 0.4757, 0.6324], ["O", 0.4073, 0.0783, 0.6866], ["La", 0.0716, 0.9264, 0.8563], ["O", 0.9955, 0.5421, 0.9629], ["O", 0.8282, 0.7026, 0.6345], ["O", 0.2835, 0.7434, 0.8932], ["O", 0.0789, 0.6154, 0.6922], ["La", 0.7882, 0.159, 0.8012], ["La", 0.4246, 0.134, 0.8104], ["O", 0.3405, 0.8863, 0.7856], ["P", 0.5043, 0.8324, 0.6432], ["O", 0.5538, 0.019, 0.9625], ["La", 0.7189, 0.7555, 0.8137], ["O", 0.1825, 0.7768, 0.8486], ["O", 0.6224, 0.712, 0.768], ["O", 0.5109, 0.8452, 0.675], ["O", 0.4846, 0.4728, 0.9606], ["O", 0.8099, 0.0863, 0.8842], ["O", 0.9796, 0.8649, 0.7591], ["La", 0.1948, 0.1789, 0.9372], ["O", 0.371, 0.0814, 0.755], ["P", 0.9613, 0.1179, 0.8833], ["P", 0.0838, 0.454, 0.7852], ["O", 0.5662, 0.4186, 0.7925], ["O", 0.8481, 0.3392, 0.683], ["O", 0.4095, 0.8791, 0.7357]]}, "structure_after_r2scan": {"lattice_angstrom": [[9.567, 5.524, 0.0], [-9.567, 5.524, 0.0], [0.0, 0.0, 47.185]], "sites_fractional": [["Ga", 0.0047, 0.4931, 0.594], ["Ga", 0.1599, 0.8251, 0.6001], ["Ga", 0.0004, 0.0034, 0.5967], ["Ga", 0.1711, 0.3326, 0.5911], ["Ga", 0.3335, 0.6671, 0.5933], ["Ga", 0.3351, 0.1676, 0.5934], ["Ga", 0.5008, 0.4984, 0.5937], ["Ga", 0.6654, 0.8322, 0.5909], ["Ga", 0.4989, 0.9977, 0.5922], ["Ga", 0.6702, 0.3381, 0.5962], ["Ga", 0.8345, 0.6719, 0.596], ["Ga", 0.8244, 0.1596, 0.5962], ["N", 0.1674, 0.6661, 0.5815], ["N", 0.3284, 0.9952, 0.5831], ["N", 0.1674, 0.1638, 0.5802], ["N", 0.3361, 0.503, 0.5801], ["N", 0.4989, 0.8323, 0.579], ["N", 0.5031, 0.3339, 0.5804], ["N", 0.6656, 0.6645, 0.5809], ["N", 0.8323, 0.9988, 0.5808], ["N", 0.6639, 0.1678, 0.5811], ["N", 0.8391, 0.5046, 0.5822], ["N", 0.0025, 0.837, 0.5826], ["N", 0.9978, 0.3229, 0.5807], ["Ga", 0.1665, 0.6675, 0.5402], ["Ga", 0.3311, 0.9982, 0.5405], ["Ga", 0.166, 0.165, 0.5393], ["Ga", 0.3342, 0.5011, 0.539], ["Ga", 0.4996, 0.8331, 0.5384], ["Ga", 0.5011, 0.3333, 0.5395], ["Ga", 0.6671, 0.6658, 0.5394], ["Ga", 0.8346, 0.0012, 0.5397], ["Ga", 0.667, 0.1677, 0.5399], ["Ga", 0.834, 0.501, 0.5405], ["Ga", 0.0011, 0.8342, 0.541], ["Ga", 0.9989, 0.3315, 0.5395], ["N", 0.0, 0.5, 0.526], ["N", 0.1667, 0.8333, 0.526], ["N", 0.0, 0.0, 0.526], ["N", 0.1667, 0.3333, 0.526], ["N", 0.3333, 0.6667, 0.526], ["N", 0.3333, 0.1667, 0.526], ["N", 0.5, 0.5, 0.526], ["N", 0.6667, 0.8333, 0.526], ["N", 0.5, 0.0, 0.526], ["N", 0.6667, 0.3333, 0.526], ["N", 0.8333, 0.6667, 0.526], ["N", 0.8333, 0.1667, 0.526], ["Ga", 0.0, 0.5, 0.4845], ["Ga", 0.1667, 0.8333, 0.4845], ["Ga", 0.0, 0.0, 0.4845], ["Ga", 0.1667, 0.3333, 0.4845], ["Ga", 0.3333, 0.6667, 0.4845], ["Ga", 0.3333, 0.1667, 0.4845], ["Ga", 0.5, 0.5, 0.4845], ["Ga", 0.6667, 0.8333, 0.4845], ["Ga", 0.5, 0.0, 0.4845], ["Ga", 0.6667, 0.3333, 0.4845], ["Ga", 0.8333, 0.6667, 0.4845], ["Ga", 0.8333, 0.1667, 0.4845], ["N", 0.1667, 0.6667, 0.471], ["N", 0.3333, 1.0, 0.471], ["N", 0.1667, 0.1667, 0.471], ["N", 0.3333, 0.5, 0.471], ["N", 0.5, 0.8333, 0.471], ["N", 0.5, 0.3333, 0.471], ["N", 0.6667, 0.6667, 0.471], ["N", 0.8333, 1.0, 0.471], ["N", 0.6667, 0.1667, 0.471], ["N", 0.8333, 0.5, 0.471], ["N", 0.0, 0.8333, 0.471], ["N", 1.0, 0.3333, 0.471], ["Ga", 0.1667, 0.6667, 0.4295], ["Ga", 0.3333, 1.0, 0.4295], ["Ga", 0.1667, 0.1667, 0.4295], ["Ga", 0.3333, 0.5, 0.4295], ["Ga", 0.5, 0.8333, 0.4295], ["Ga", 0.5, 0.3333, 0.4295], ["Ga", 0.6667, 0.6667, 0.4295], ["Ga", 0.8333, 1.0, 0.4295], ["Ga", 0.6667, 0.1667, 0.4295], ["Ga", 0.8333, 0.5, 0.4295], ["Ga", 0.0, 0.8333, 0.4295], ["Ga", 1.0, 0.3333, 0.4295], ["N", 0.0, 0.5, 0.4159], ["N", 0.1667, 0.8333, 0.4159], ["N", 0.0, 0.0, 0.4159], ["N", 0.1667, 0.3333, 0.4159], ["N", 0.3333, 0.6667, 0.4159], ["N", 0.3333, 0.1667, 0.4159], ["N", 0.5, 0.5, 0.4159], ["N", 0.6667, 0.8333, 0.4159], ["N", 0.5, 0.0, 0.4159], ["N", 0.6667, 0.3333, 0.4159], ["N", 0.8333, 0.6667, 0.4159], ["N", 0.8333, 0.1667, 0.4159], ["Ga", 0.0, 0.5, 0.3745], ["Ga", 0.1667, 0.8333, 0.3745], ["Ga", 0.0, 0.0, 0.3745], ["Ga", 0.1667, 0.3333, 0.3745], ["Ga", 0.3333, 0.6667, 0.3745], ["Ga", 0.3333, 0.1667, 0.3745], ["Ga", 0.5, 0.5, 0.3745], ["Ga", 0.6667, 0.8333, 0.3745], ["Ga", 0.5, 0.0, 0.3745], ["Ga", 0.6667, 0.3333, 0.3745], ["Ga", 0.8333, 0.6667, 0.3745], ["Ga", 0.8333, 0.1667, 0.3745], ["N", 0.1667, 0.6667, 0.3609], ["N", 0.3333, 1.0, 0.3609], ["N", 0.1667, 0.1667, 0.3609], ["N", 0.3333, 0.5, 0.3609], ["N", 0.5, 0.8333, 0.3609], ["N", 0.5, 0.3333, 0.3609], ["N", 0.6667, 0.6667, 0.3609], ["N", 0.8333, 1.0, 0.3609], ["N", 0.6667, 0.1667, 0.3609], ["N", 0.8333, 0.5, 0.3609], ["N", 0.0, 0.8333, 0.3609], ["N", 1.0, 0.3333, 0.3609], ["H", 0.3333, 1.0, 0.3393], ["H", 0.1667, 0.1667, 0.3393], ["H", 0.3333, 0.5, 0.3393], ["H", 0.5, 0.8333, 0.3393], ["H", 0.6667, 0.6667, 0.3393], ["H", 0.6667, 0.1667, 0.3393], ["H", 0.8333, 0.5, 0.3393], ["H", 0.0, 0.8333, 0.3393], ["H", 1.0, 0.3333, 0.3393], ["Ga", 0.0032, 0.5094, 0.0], ["Ga", 0.164, 0.8348, 0.9986], ["Ga", 0.993, 0.9958, 0.9987], ["Ga", 0.1682, 0.3406, 0.9973], ["Ga", 0.3315, 0.674, 0.9981], ["Ga", 0.3403, 0.1648, 0.9982], ["Ga", 0.4977, 0.5002, 0.9992], ["Ga", 0.6622, 0.8268, 0.0005], ["Ga", 0.5073, 0.0018, 0.9998], ["Ga", 0.6691, 0.3343, 0.01], ["Ga", 0.8208, 0.6544, 0.0011], ["Ga", 0.8398, 0.1785, 0.9998], ["N", 0.1685, 0.6734, 0.0139], ["N", 0.3363, 0.9991, 0.0129], ["N", 0.1684, 0.1672, 0.0106], ["N", 0.333, 0.5049, 0.0123], ["N", 0.5001, 0.8336, 0.014], ["N", 0.5001, 0.334, 0.014], ["N", 0.6615, 0.6623, 0.0149], ["N", 0.8302, 0.0029, 0.0125], ["N", 0.67, 0.1679, 0.015], ["N", 0.8356, 0.4998, 0.0162], ["N", 0.9923, 0.8282, 0.0126], ["N", 0.0056, 0.3419, 0.0135], ["Ga", 0.168, 0.6683, 0.0547], ["Ga", 0.3335, 0.9993, 0.0542], ["Ga", 0.1667, 0.1671, 0.0534], ["Ga", 0.3326, 0.5012, 0.0539], ["Ga", 0.4993, 0.8325, 0.0547], ["Ga", 0.4972, 0.3336, 0.0559], ["Ga", 0.6657, 0.6661, 0.0554], ["Ga", 0.8328, 0.0001, 0.0543], ["Ga", 0.667, 0.1639, 0.0563], ["Ga", 0.8364, 0.5024, 0.0569], ["Ga", 0.9995, 0.8329, 0.0543], ["Ga", 0.0016, 0.335, 0.0546], ["N", 0.0, 0.5, 0.0686], ["N", 0.1667, 0.8333, 0.0686], ["N", 0.0, 0.0, 0.0686], ["N", 0.1667, 0.3333, 0.0686], ["N", 0.3333, 0.6667, 0.0686], ["N", 0.3333, 0.1667, 0.0686], ["N", 0.5, 0.5, 0.0686], ["N", 0.6667, 0.8333, 0.0686], ["N", 0.5, 0.0, 0.0686], ["N", 0.6667, 0.3333, 0.0686], ["N", 0.8333, 0.6667, 0.0686], ["N", 0.8333, 0.1667, 0.0686], ["Ga", 0.0, 0.5, 0.1101], ["Ga", 0.1667, 0.8333, 0.1101], ["Ga", 0.0, 0.0, 0.1101], ["Ga", 0.1667, 0.3333, 0.1101], ["Ga", 0.3333, 0.6667, 0.1101], ["Ga", 0.3333, 0.1667, 0.1101], ["Ga", 0.5, 0.5, 0.1101], ["Ga", 0.6667, 0.8333, 0.1101], ["Ga", 0.5, 0.0, 0.1101], ["Ga", 0.6667, 0.3333, 0.1101], ["Ga", 0.8333, 0.6667, 0.1101], ["Ga", 0.8333, 0.1667, 0.1101], ["N", 0.1667, 0.6667, 0.1237], ["N", 0.3333, 1.0, 0.1237], ["N", 0.1667, 0.1667, 0.1237], ["N", 0.3333, 0.5, 0.1237], ["N", 0.5, 0.8333, 0.1237], ["N", 0.5, 0.3333, 0.1237], ["N", 0.6667, 0.6667, 0.1237], ["N", 0.8333, 1.0, 0.1237], ["N", 0.6667, 0.1667, 0.1237], ["N", 0.8333, 0.5, 0.1237], ["N", 0.0, 0.8333, 0.1237], ["N", 1.0, 0.3333, 0.1237], ["Ga", 0.1667, 0.6667, 0.1651], ["Ga", 0.3333, 1.0, 0.1651], ["Ga", 0.1667, 0.1667, 0.1651], ["Ga", 0.3333, 0.5, 0.1651], ["Ga", 0.5, 0.8333, 0.1651], ["Ga", 0.5, 0.3333, 0.1651], ["Ga", 0.6667, 0.6667, 0.1651], ["Ga", 0.8333, 1.0, 0.1651], ["Ga", 0.6667, 0.1667, 0.1651], ["Ga", 0.8333, 0.5, 0.1651], ["Ga", 0.0, 0.8333, 0.1651], ["Ga", 1.0, 0.3333, 0.1651], ["N", 0.0, 0.5, 0.1787], ["N", 0.1667, 0.8333, 0.1787], ["N", 0.0, 0.0, 0.1787], ["N", 0.1667, 0.3333, 0.1787], ["N", 0.3333, 0.6667, 0.1787], ["N", 0.3333, 0.1667, 0.1787], ["N", 0.5, 0.5, 0.1787], ["N", 0.6667, 0.8333, 0.1787], ["N", 0.5, 0.0, 0.1787], ["N", 0.6667, 0.3333, 0.1787], ["N", 0.8333, 0.6667, 0.1787], ["N", 0.8333, 0.1667, 0.1787], ["Ga", 0.0, 0.5, 0.2202], ["Ga", 0.1667, 0.8333, 0.2202], ["Ga", 0.0, 0.0, 0.2202], ["Ga", 0.1667, 0.3333, 0.2202], ["Ga", 0.3333, 0.6667, 0.2202], ["Ga", 0.3333, 0.1667, 0.2202], ["Ga", 0.5, 0.5, 0.2202], ["Ga", 0.6667, 0.8333, 0.2202], ["Ga", 0.5, 0.0, 0.2202], ["Ga", 0.6667, 0.3333, 0.2202], ["Ga", 0.8333, 0.6667, 0.2202], ["Ga", 0.8333, 0.1667, 0.2202], ["N", 0.1667, 0.6667, 0.2337], ["N", 0.3333, 1.0, 0.2337], ["N", 0.1667, 0.1667, 0.2337], ["N", 0.3333, 0.5, 0.2337], ["N", 0.5, 0.8333, 0.2337], ["N", 0.5, 0.3333, 0.2337], ["N", 0.6667, 0.6667, 0.2337], ["N", 0.8333, 1.0, 0.2337], ["N", 0.6667, 0.1667, 0.2337], ["N", 0.8333, 0.5, 0.2337], ["N", 0.0, 0.8333, 0.2337], ["N", 1.0, 0.3333, 0.2337], ["H", 0.3333, 1.0, 0.2554], ["H", 0.1667, 0.1667, 0.2554], ["H", 0.3333, 0.5, 0.2554], ["H", 0.5, 0.8333, 0.2554], ["H", 0.6667, 0.6667, 0.2554], ["H", 0.6667, 0.1667, 0.2554], ["H", 0.8333, 0.5, 0.2554], ["H", 0.0, 0.8333, 0.2554], ["H", 1.0, 0.3333, 0.2554], ["La", 0.623, 0.1824, 0.6667], ["O", 0.0181, 0.4614, 0.6315], ["O", 0.4041, 0.391, 0.7525], ["O", 0.686, 0.3545, 0.6345], ["O", 0.7819, 0.3711, 0.9102], ["La", 0.8333, 0.8631, 0.6633], ["La", 0.7167, 0.3104, 0.8649], ["O", 0.3313, 0.7005, 0.9594], ["O", 0.383, 0.2874, 0.9027], ["O", 0.3986, 0.4837, 0.8021], ["O", 0.9546, 0.9774, 0.9014], ["O", 0.1155, 0.539, 0.8813], ["P", 0.6341, 0.6135, 0.8778], ["O", 0.0142, 0.1044, 0.8548], ["O", 0.327, 0.3301, 0.6751], ["O", 0.8505, 0.7359, 0.7094], ["P", 0.9961, 0.15, 0.7209], ["O", 0.9072, 0.054, 0.6964], ["O", 0.5317, 0.781, 0.8178], ["O", 0.1118, 0.85, 0.7154], ["O", 0.5579, 0.0305, 0.7721], ["O", 0.346, 0.2056, 0.6323], ["O", 0.6372, 0.8286, 0.6311], ["O", 0.1614, 0.3459, 0.958], ["O", 0.0385, 0.2352, 0.8989], ["La", 0.3505, 0.1934, 0.7133], ["O", 0.2135, 0.3378, 0.6303], ["O", 0.358, 0.1543, 0.8564], ["O", 0.3736, 0.1728, 0.9596], ["O", 0.9356, 0.6207, 0.7427], ["O", 0.105, 0.1115, 0.7312], ["La", 0.9941, 0.4041, 0.9317], ["P", 0.3703, 0.1545, 0.8886], ["La", 0.2654, 0.8179, 0.6814], ["O", 0.058, 0.7253, 0.8953], ["La", 0.0594, 0.062, 0.7818], ["O", 0.8995, 0.7084, 0.8222], ["P", 0.1568, 0.6939, 0.8771], ["O", 0.5014, 0.1468, 0.8978], ["O", 0.9111, 0.1498, 0.7466], ["La", 0.9396, 0.759, 0.9378], ["O", 0.1382, 0.7874, 0.6382], ["La", 0.9689, 0.4286, 0.7242], ["O", 0.6405, 0.5004, 0.8604], ["O", 0.1662, 0.4794, 0.759], ["La", 0.1157, 0.3697, 0.8485], ["O", 0.6784, 0.6098, 0.9091], ["O", 0.6513, 0.7962, 0.9621], ["La", 0.0596, 0.7097, 0.7951], ["La", 1.0, 0.2637, 0.6577], ["La", 0.9104, 0.5508, 0.6566], ["O", 0.1565, 0.8581, 0.96], ["La", 0.5539, 0.8669, 0.8634], ["O", 0.9285, 0.3953, 0.7797], ["La", 0.6565, 0.5277, 0.7384], ["O", 0.8462, 0.9657, 0.8043], ["O", 0.0659, 0.2861, 0.7978], ["O", 0.5456, 0.8617, 0.9126], ["O", 0.3724, 0.7001, 0.6329], ["La", 0.3606, 0.914, 0.9335], ["O", 0.2378, 0.026, 0.9007], ["La", 0.7425, 0.0006, 0.9384], ["P", 0.4114, 0.949, 0.758], ["La", 0.5974, 0.375, 0.9369], ["O", 0.5, 0.9617, 0.6319], ["La", 0.409, 0.6773, 0.775], ["O", 0.7318, 0.7606, 0.8642], ["O", 0.1493, 0.5362, 0.8088], ["O", 0.0751, 0.2976, 0.7076], ["O", 0.1491, 0.9482, 0.8124], ["O", 0.7961, 0.1454, 0.6346], ["P", 0.9728, 0.7687, 0.7302], ["O", 0.896, 0.3017, 0.8418], ["O", 0.3163, 0.2306, 0.7946], ["O", 0.9728, 0.9823, 0.9596], ["O", 0.5909, 0.3509, 0.7098], ["O", 0.5974, 0.096, 0.8357], ["O", 0.8502, 0.2127, 0.9615], ["O", 0.7761, 0.5937, 0.9641], ["P", 0.3447, 0.337, 0.6435], ["O", 0.4889, 0.6041, 0.8791], ["P", 0.4232, 0.3802, 0.7848], ["O", 0.9856, 0.027, 0.6349], ["La", 0.4625, 0.6345, 0.9329], ["O", 0.4742, 0.4717, 0.633], ["O", 0.3968, 0.0575, 0.6859], ["La", 0.0268, 0.8793, 0.8554], ["O", 0.9984, 0.5471, 0.9627], ["O", 0.8261, 0.6927, 0.6347], ["O", 0.3098, 0.7851, 0.8863], ["O", 0.0777, 0.5976, 0.6922], ["La", 0.7731, 0.1217, 0.8014], ["La", 0.3971, 0.0793, 0.8118], ["O", 0.3157, 0.8499, 0.7831], ["P", 0.507, 0.8312, 0.6431], ["O", 0.5497, 0.0199, 0.962], ["La", 0.6914, 0.7028, 0.8101], ["O", 0.1443, 0.7336, 0.8465], ["O", 0.6091, 0.6827, 0.7637], ["O", 0.5165, 0.8427, 0.6748], ["O", 0.4813, 0.4722, 0.9608], ["O", 0.7943, 0.0602, 0.8831], ["O", 0.9686, 0.8395, 0.7583], ["La", 0.178, 0.1647, 0.9379], ["O", 0.3614, 0.0542, 0.7536], ["P", 0.9459, 0.0913, 0.884], ["P", 0.0766, 0.4216, 0.7857], ["O", 0.5756, 0.4109, 0.789], ["O", 0.8459, 0.3275, 0.6839], ["O", 0.4003, 0.8522, 0.7342]]}, "definitions": "The barrier for holes is the channel's valence edge less the insulator's, and that for electrons is the insulator's conduction edge less the channel's. By our own rule, the glass's valence edge passes over one filled level for every 20 anions, which in oxides usually puts it 0.2 to 0.7 eV under the highest, and with nitrogen can put it further. Its conduction edge passes over up to as many empty levels that are spread over fewer than ten atoms.", "run_times": ["r²SCAN and HSE06 on the channel's crystal (4 atoms): 11 s on 16 vCPUs (Intel Xeon).", "melt, quench and vibrations of the glass with PET-MAD, 6 runs (95 atoms): 1,522 to 2,296 s each on 4 vCPUs (AMD EPYC).", "r²SCAN relaxation of the glass in the DFT code, 6 runs (95 atoms): 286 to 818 s each on 16 vCPUs (AMD EPYC).", "levels of the glass in the DFT code, once with HSE06 and twice with dielectric-dependent PBE0, 6 runs (95 atoms): 222 to 416 s each on 16 vCPUs (AMD EPYC, Intel Xeon).", "melt and quench of the insulator on the channel with PET-MAD, 10 runs (278 atoms): 1,310 to 2,300 s each on 16 vCPUs (AMD EPYC).", "r²SCAN relaxation of the stack in the DFT code, 10 runs (368 atoms): 522 to 1,281 s each on 16 vCPUs (Intel Xeon)."]}